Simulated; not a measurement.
{"formula": "Zr8Si", "space_group": "I4/mmm", "property": "electric field gradients and quadrupole couplings", "method": {"name": "r²SCAN", "program": "dft", "known_error": "In our tests on 74 crystals, 83 quadrupole couplings of various elements lay typically 10% from the measured ones, and within 25% four times in five, though small ones can be far off."}, "notes": ["The gradients are for atoms at rest. Vzz is the tensor's principal value of largest size. A coupling is the size of eQVzz/h, for the isotope's tabulated quadrupole moment Q (Stone, IAEA, INDC(NDS)-0833, 2021). A site's number counts its element's sites in the structure's order."], "caution": "Some of these results are doubtful; see the notes after them.", "structure": {"cell": {"a": 9.577, "c": 4.268}, "sites": [["Zr", "8h", 0.3422, 0.3422, 0], ["Zr", "8i", 0.3279, 0, 0], ["Si", "2a", 0, 0, 0]], "relaxed_in": "r²SCAN", "starting_structure": "a calculated one from the Alexandria database"}, "values": {"sites": {"Zr1": {"Vzz_1e21_V_per_m2": -2.64, "asymmetry": 0.6, "Vzz_axis": "at right angles to c", "isotope": "91Zr", "quadrupole_coupling_size_MHz": 11.2, "highest_NQR_line_MHz": 3.17}, "Zr2": {"Vzz_1e21_V_per_m2": -1.03, "asymmetry": 0.09, "Vzz_axis": "at right angles to c (towards a neighbouring Zr)", "isotope": "91Zr", "quadrupole_coupling_size_MHz": 4.39, "highest_NQR_line_MHz": 1.31}, "Si": {"Vzz_1e21_V_per_m2": -1.09, "asymmetry": 0.0}}}, "ground_state": {"method": "r²SCAN", "program": "dft", "energy_above_hull_meV_per_atom": 140, "magnetic_order": "none"}, "notes_on_the_results": {"notes": ["At Si, a coarser mesh of k-points may change the gradient by up to a quarter, or by 0.04 × 10²¹ V/m² where it is small."]}, "run_times": {"this_property": ["r²SCAN single point with electric field gradients (9 atoms, 2,187 k-points): 18 s on 16 vCPUs (AMD EPYC).", "r²SCAN single point with electric field gradients (9 atoms, 1,029 k-points): 13 s on 4 vCPUs (AMD EPYC).", "Together these used 5.7 vCPU-minutes."]}}